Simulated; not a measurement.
{"formula": "La7GdO12", "space_group": "I2_12_12_1", "property": "band gap and magnetic moments under pressure", "method": {"name": "r²SCAN, from cells of slightly less and more volume with the shape and atoms relaxed, at 0 K", "program": "dft", "known_error": "In our tests of r²SCAN on nine mostly stiff crystals without moments, the gap's dE/d ln V was on average 1.0 eV from the measured one and its dE/dP 7 meV per GPa, though a soft crystal's error per GPa can be many times that, and those tests say nothing of a magnet's slopes."}, "notes": ["The remaining notes are on the crystal's structure and ground state.", "The gap in r²SCAN is typically 20 to 30% too narrow, by our tests.", "r²SCAN can choose the wrong magnetic order, or give one to a crystal that really has none."], "caution": "Some of these results are doubtful; see the notes after them.", "structure": {"cell": {"a": 11.294, "b": 11.302, "c": 11.319}, "sites": [["La", "4a", 0.2208, 0, 0.25], ["La", "4a", 0.724, 0, 0.25], ["La", "4b", 0.25, 0.7783, 0], ["La", "4c", 0, 0.25, 0.2186], ["La", "4c", 0, 0.25, 0.7234], ["La", "8d", 0.0011, 0.0038, 0.9975], ["Gd", "4b", 0.25, 0.2811, 0], ["O", "8d", 0.1006, 0.1375, 0.3713], ["O", "8d", 0.108, 0.3556, 0.8741], ["O", "8d", 0.1284, 0.1019, 0.6405], ["O", "8d", 0.129, 0.3973, 0.1356], ["O", "8d", 0.1391, 0.3725, 0.6027], ["O", "8d", 0.1442, 0.1335, 0.0978]], "relaxed_in": "r²SCAN", "starting_structure": "a guess, made by putting other elements into another crystal's structure, and relaxing or resizing it with learned potentials"}, "values": {"gap_slope_with_pressure_meV_per_GPa": 9.6, "gap_slope_with_log_volume_eV": -1.16, "least_direct_gap_slope_with_log_volume_eV": null, "log_moment_slope_with_log_volume": 0.02, "hydrostatic_bulk_modulus_GPa": 121}, "ground_state": {"method": "r²SCAN", "program": "dft", "energy_above_hull_meV_per_atom": 8, "band_gap_eV": 3.93, "magnetic_order": "ferromagnetic", "kind_of_order_is_decided_in_this_method": false}, "notes_on_the_results": {"notes": ["With 2% less and more volume (steps of 0.02 in ln V), and the shape and atoms relaxed, in the same magnetic order, the pressure changes by +2.54 and −2.32 GPa, which is a bulk modulus of 121 GPa. Each 1% of volume changes a by 0.33%, b by 0.34% and c by 0.33%.", "The r²SCAN gap changes by +21 meV when squeezed and by −26 meV when stretched, so dE/d ln V is −1.16 eV and dE/dP is 9.6 meV per GPa.", "The least direct gap changes by +14 meV when squeezed and by −26 meV when stretched. Those make no single slope. The squeezed side alone gives a dE/d ln V of −0.72 eV and the stretched side −1.29, and neither counts as a result.", "The integral of the spin density's size, which is 0.36 μB per atom, changes by −0.04% when squeezed and by +0.04% when stretched, so d ln m/d ln V is 0.02. The net moment doesn't change.", "The remaining notes are on the crystal's structure and ground state.", "The magnetic order is undecided, since the lowest states are too close to rank with confidence."]}, "run_times": {"this_property": ["r²SCAN relaxation in a fixed cell, 6 runs (40 atoms, 72 k-points, spin-polarised): from 1.8 min (1 step) to 4.5 min (4 steps) on 16 vCPUs (AMD EPYC), summing to 20 min.", "r²SCAN single point with band energies, 3 runs (40 atoms, 72 k-points, spin-polarised): from 2.1 min (bands at 37 k-points) to 3.5 min (bands at 38 k-points) on 16 vCPUs (AMD EPYC), summing to 8.7 min.", "Together these used 7.6 vCPU-hours."]}}